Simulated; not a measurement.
{"formula": "LaMg2GaSi", "space_group": "I4mm", "property": "Bader charges", "method": {"name": "r²SCAN, with Bader's analysis of the density", "program": "our DFT code", "known_error": "In our tests on over 100 crystals, our DFT code's and VASP's mean charges of an element differed by 0.01 e in the median, and by about 0.3 e at most, in perchlorates, where our DFT code's match a calculation with all the electrons."}, "notes": ["A Bader charge is not an oxidation state: in a salt it's usually smaller, and in an alloy it also counts how the atoms share the space.", "Our own script averages the atoms' charges, and gives any maximum of the density on a bond between two like atoms of a non-metal or metalloid to those atoms.", "Electrons between the atoms, as in an electride, count as an atom's unless the density has a maximum there."], "caution": "The crystal's structure or ground state is in some doubt; see the notes after the results.", "structure": {"cell": {"a": 4.388, "c": 11.523}, "sites": [["La", "2a", 0, 0, 0], ["Mg", "4b", 0, 0.5, 0.2461], ["Ga", "2a", 0, 0, 0.3889], ["Si", "2a", 0, 0, 0.601]], "relaxed_in": "r²SCAN", "starting_structure": "a calculated one from the Open Quantum Materials Database"}, "values": {"mean_charges_e": {"La": 1.39, "Mg": 1.46, "Ga": -2.1, "Si": -2.21}, "mean_basin_volumes_Å3": {"La": 24.9, "Mg": 7.3, "Ga": 35.6, "Si": 35.9}}, "ground_state": {"method": "r²SCAN", "program": "our DFT code", "energy_above_hull_meV_per_atom": 15, "magnetic_order": "ferromagnetic"}, "notes_on_the_results": {"notes": ["The remaining notes are on the crystal's structure and ground state.", "DFT often gives a metal weak moments that the real one lacks, so this one's may not be real."]}, "run_times": {"this_property": ["Our DFT code, r²SCAN single point with Bader charges (5 atoms, 864 k-points, spin-polarised): 60 s on 4 vCPUs (AMD EPYC)."]}}